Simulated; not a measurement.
{"formula": "Cu2HfSeS2", "space_group": "C2/m", "property": "orbital make-up of the electronic states", "method": {"name": "r²SCAN, with Löwdin's projections of the states", "program": "our DFT code", "known_error": "In our tests on 61 crystals, our DFT code and VASP agreed within 0.05 eV on a centre and 1 point on a share nine times in ten, but another choice of orbitals often changes a share by 10 to 60% of itself, and typically moves a centre by 0.1 eV, or by 0.3 for an early metal's d and 0.7 for a metal's p."}, "notes": ["Our DFT code projects the states on free atoms' orbitals, made orthogonal by Löwdin's method, and our own script averages over energy, so counts and shares are approximate.", "A shell's centre is the mean energy of the middle 80% of its filled states, over all its element's atoms, and its marks are the means around their 10% and 90% points. Its count includes its share of the bonds, so a formally empty shell has one too.", "Energies are from the valence-band top, and states are counted down to −12 eV, or −17 for Hf 5d, Se 4p and S 3p. A shell may have gaps between its marks, so its centre is a mean and needn't be a level. Weight in a distant band can pull a mark far out, and the centre too.", "The shares of the highest filled and the lowest empty state are means over any states that are degenerate with them. Those within 0.3 eV can differ, since a flatter band nearby can outweigh that state.", "The rest of the states lies in shells that aren't named, such as most elements' outer s, or in no orbital, as between the atoms. Most metals' empty p shells aren't projected on, so their neighbours' counts and shares take in part of that weight.", "These states are calculated without spin–orbit coupling, which would split Hf 5d and Se 4p.", "The remaining notes are on the crystal's structure and ground state.", "r²SCAN puts Cu's and Ag's filled d levels too high, so such a compound's gap is typically 0.6 to 1.1 eV too narrow, and can close."], "values": {"filled_shells": {"Cu 3d": {"electrons_per_atom": 9.7, "centre_eV": -2.24, "lower_mark_eV": -4.0, "upper_mark_eV": -1.0}, "Hf 5d": {"electrons_per_atom": 2.8, "centre_eV": null, "lower_mark_eV": null, "upper_mark_eV": -1.0}, "Se 4p": {"electrons_per_atom": 4.6, "centre_eV": -3.07, "lower_mark_eV": -5.1, "upper_mark_eV": -0.8}, "S 3p": {"electrons_per_atom": 4.8, "centre_eV": -3.78, "lower_mark_eV": -5.8, "upper_mark_eV": -0.9}}, "shares_within_0.3_eV_of_the_valence_band_top_percent": {"Cu 3d": 44, "S 3p": 35, "Se 4p": 11, "Hf 5d": 7, "the rest": 3}, "shares_within_0.3_eV_of_the_conduction_band_bottom_percent": {"Hf 5d": 73, "Se 4p": 8, "Cu 3d": 4, "S 3p": 4, "the rest": 11}, "shares_of_the_highest_filled_state_percent": {"Cu 3d": 52, "S 3p": 40, "Hf 5d": 6, "Se 4p": 1, "the rest": 2}, "shares_of_the_lowest_empty_state_percent": {"Hf 5d": 75, "Se 4p": 9, "Cu 3d": 2, "S 3p": 2, "the rest": 12}}, "structure": {"cell": {"a": 18.673, "b": 3.763, "c": 6.684, "beta": 97.37}, "sites": [["Cu", "4i", 0.0465, 0, 0.1638], ["Cu", "4i", 0.297, 0, 0.5253], ["Hf", "4i", 0.3467, 0, 0.9536], ["Se", "4i", 0.0851, 0, 0.8224], ["S", "4i", 0.2439, 0, 0.211], ["S", "4i", 0.4124, 0, 0.663]], "relaxed_in": "r²SCAN", "starting_structure": "a calculated one from the Open Quantum Materials Database"}, "ground_state": {"method": "r²SCAN", "program": "our DFT code", "energy_above_hull_meV_per_atom": 24, "magnetic_order": "none"}, "notes_on_the_results": {"notes": ["Part of Hf 5d lies far down, among the s bands, which pull its lower mark down to −11.1 eV, and can pull its centre too, which comes out at −3.94 eV, so neither is given as a value."]}, "run_times": {"this_property": ["Our DFT code, r²SCAN single point with density of states (12 atoms, 320 k-points, 2,025-point k-mesh for the density of states): 57 s on 16 vCPUs (AMD EPYC)."]}}